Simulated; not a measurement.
{"formula": "ScNi4", "space_group": "C2/m", "property": "electric field gradients and quadrupole couplings", "method": {"name": "r²SCAN", "program": "our DFT code", "known_error": "In our tests on 74 crystals, none a known magnet or with a U, 83 quadrupole couplings lay typically 10% from the measured ones, but small ones can be far off, and in four salts with nearly degenerate d orbitals Fe's Mössbauer splittings were mostly 1.6 to 3 times too large."}, "notes": ["The gradients are for atoms at rest. Vzz is the tensor's principal value of largest size. A coupling is the size of eQVzz/h, for the isotope's tabulated quadrupole moment Q (Stone, IAEA, INDC(NDS)-0833, 2021). A site's number counts its element's sites in the structure's order.", "The gradient at Ni1, Ni2, Ni3 and Ni4 is less sure than the known error says. In our repeats of gradients over 0.3 × 10²¹ V/m² that passed our other checks, our DFT code's and VASP's sizes differed by over a quarter at 17 of 48 sites of Ni and 12 of 44 of Ir, against 4% of all others.", "The gradients are those of the magnetic state, whose order, uneven filling of the orbitals or slight distortion can give a site a gradient or an asymmetry that the structure's symmetry forbids. Where it makes a site's atoms differ, the largest is given. An NQR line leaves out the hyperfine field of that order, which would split it."], "caution": "Some of these results are doubtful; see the notes after them.", "structure": {"cell": {"a": 4.678, "b": 8.126, "c": 9.98, "beta": 99.52}, "sites": [["Sc", "2a", 0, 0, 0], ["Sc", "4i", 0.1276, 0, 0.3556], ["Ni", "4g", 0, 0.3332, 0], ["Ni", "4i", 0.4279, 0, 0.7995], ["Ni", "8j", 0.1405, 0.3322, 0.4065], ["Ni", "8j", 0.1822, 0.2512, 0.8003]], "relaxed_in": "r²SCAN", "starting_structure": "a guess, made by putting other elements into another crystal's structure, and relaxing or resizing it with learned potentials"}, "values": {"sites": {"Sc1": {"Vzz_1e21_V_per_m2": 3.67, "asymmetry": 0.0, "Vzz_axis": "at 90° to its shortest bond (to Ni)", "isotope": "45Sc", "quadrupole_coupling_size_MHz": 19.5, "highest_NQR_line_MHz": 4.18}, "Sc2": {"Vzz_1e21_V_per_m2": 2.4, "asymmetry": 0.09, "Vzz_axis": "along c", "isotope": "45Sc", "quadrupole_coupling_size_MHz": 12.7, "highest_NQR_line_MHz": 2.73}, "Ni1": {"Vzz_1e21_V_per_m2": 1.43, "asymmetry": 0.28, "isotope": "61Ni", "quadrupole_coupling_size_MHz": 5.6, "highest_NQR_line_MHz": 2.84}, "Ni2": {"Vzz_1e21_V_per_m2": -1.7, "asymmetry": 0.8, "isotope": "61Ni", "quadrupole_coupling_size_MHz": 6.64, "highest_NQR_line_MHz": 3.66}, "Ni3": {"Vzz_1e21_V_per_m2": 1.17, "asymmetry": 0.53, "isotope": "61Ni", "quadrupole_coupling_size_MHz": 4.6, "highest_NQR_line_MHz": 2.4}, "Ni4": {"Vzz_1e21_V_per_m2": -2.04, "asymmetry": 0.69, "isotope": "61Ni", "quadrupole_coupling_size_MHz": 8.01, "highest_NQR_line_MHz": 4.31}}}, "ground_state": {"method": "r²SCAN", "program": "our DFT code", "energy_above_hull_meV_per_atom": 0, "magnetic_order": "ferromagnetic", "kind_of_order_is_decided_in_this_method": false}, "notes_on_the_results": {"notes": ["At Ni1, Ni2, Ni3 and Ni4, a coarser mesh of k-points may change the gradient by up to a quarter, or by 0.04 × 10²¹ V/m² where it is small.", "Where the asymmetry is near 1, Vzz's sign and axis say little.", "The remaining notes are on the crystal's structure and ground state.", "The magnetic order is undecided, since the lowest states are too close to rank with confidence. DFT often gives a metal weak moments that the real one lacks, so this one's may not be real."]}, "run_times": {"this_property": ["Our DFT code, r²SCAN single point with electric field gradients, 2 runs (15 atoms, spin-polarised): 95 s (540 k-points) and 4.3 min (1,176 k-points) on 16 vCPUs."]}}